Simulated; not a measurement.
{"fragment": "CH3", "formula": "CH3", "covered_by": "PF3*, 3 in the cell, or 3.0 a nm²", "face": "RhAl(110)", "about": "Part of a network of reactions for the thermal atomic layer deposition of RhAl on itself. The slab was cut from the crystal at rev-vdW-DF2's lattice (a = 2.990 Å), and is 6.4 Å thick, with its lowest 50% of atoms held and Al and Rh outermost. In rev-vdW-DF2 it had the lowest surface energy of 8 endings of 5 low-index faces that aren't polar, each in its smallest cell, at chemical potentials midway between those of the film's equilibria with its two neighbouring solids. In rev-vdW-DF2's tests of this slab with Cl, CO and an adatom, a finer k-mesh than the energies' moved an energy of adsorption by up to 0.04 eV (2.3%), a wider cell (where the site was the same) by 0.009 eV (0.5%), and more held layers by 0.06 eV (3.7%), where the percentages are of those energies' mean size.", "method": "Plane-wave PAW DFT in our DFT code. rev-vdW-DF2 made the structures and vibrations, from starts that learned potentials proposed, and r²SCAN+rVV10, optB88-vdW and RPBE are single points on those structures. optB88-vdW is close kin to rev-vdW-DF2, so their agreement shows little. RPBE has no dispersion, so it binds large fragments too weakly, to the slab and to each other. A star marks what is adsorbed. Energies are electronic, with no zero-point energy unless they say so. PET-MAD ran with D3 dispersion. The slab is Al32Rh32, with its lowest 32 atoms held, in a cell of 1.01 nm² by 22.5 Å, with a dipole correction. Its k-mesh is 2×2 shifted for structures and 3×3 for energies, which are extrapolated from a Gaussian smearing of 0.2 eV. Each energy had a search for lower electronic states. rev-vdW-DF2's also tested for a magnet, and the other methods have spin only where it found one. In a bond or a structure the slab's atoms are marked (s) and the layer's (l), and z is from the slab's highest atom under the layer alone. Atoms count as bonded within 1.22 times the sum of their covalent radii plus 0.1 Å, and hollows of different stacking aren't told apart. Wavenumbers are with the slab held still, so by the reduced mass the stretch of a bond to one of its atoms is too low, by up to about half where that atom is much the lighter. The layer is held still too, so the stretch of a heavy atom's bond to one of its light atoms can be several times too low. The layer's copies are spectators, and whatever the equation names is added to them. Every structure has that same count, which stay whole on the slab but are arranged anew, and its energy is taken against the layer alone, as its own search arranged it, which needn't be the lowest way. What is added can squeeze the spectators into the rest of a small cell, which can cost more than on a wide face at this coverage. Only a metal atom that is added, bare or in a complex, may bond to spectators, and not if one of its ligands is their like. Any other bond to one counts as another species, and so as another step. Whether such a layer would form, or last at a process's temperature, isn't tested here.", "the_layer_alone_in_rev-vdW-DF2": {"copies_by_their_bonds": {"P to 1 Rh": 3}}, "known_errors": ["Against 9 binding energies of H, O and small molecules on Ru, Rh and Ir, derived from measurements, the mean absolute error was 0.33 eV (29% of the mean size) in rev-vdW-DF2, 0.49 (43%) in r²SCAN+rVV10, 0.33 (29%) in optB88-vdW and 0.29 (25%) in RPBE. In rev-vdW-DF2, all of them were too strong. RPBE's error is mostly that of NH₃ and two alkanes, which it binds too weakly or not at all. In rev-vdW-DF2, 7 differences between them of over 0.2 eV (0.61 on average) were 25% off, and 100% had the right sign. So rev-vdW-DF2 missed our pass mark (0.2 eV and 25%, with differences under 50% off and 85% right in sign). Trends between faces are barely tested. No measured case had a halogen, a precursor or a large ligand, or was on Mo or a compound.", "That check is of clean faces. Among spectators only two values were checked, water's binding among O on Ru and CO's barrier to burning among O on Rh (with 0.44 of a layer, against the measured 0.5), and the mean absolute error was 0.18 eV (20% of the mean size) in rev-vdW-DF2, 0.33 (37%) in r²SCAN+rVV10, 0.18 (21%) in optB88-vdW and 0.27 (30%) in RPBE. These are too few for a pass.", "A lower arrangement may exist. A fragment that is no step's reactant has seldom had such a start.", "Of 161 random states and tops on covered faces, a search twice as long from another seed found one lower by over 0.1 eV for 29 (18%), by 1.12 eV at most, and only a higher one for 25. It found one for 1 of the 2 that had none.", "In 14 random cases with no spin in the narrower cells, VASP's r²SCAN+rVV10 gave the saddles' heights over their two ends within 0.008 eV of this program's on average (1.0% of their mean size), and 0.04 eV at worst."], "search": "The learned potential PET-MAD relaxed 72 starts, and then 32 changes to the lowest. Another learned potential relaxed the lowest again. DFT relaxed 5 of the proposed structures.", "reaction": "CH3(g) → CH3*", "its_energy_eV": {"covered": {"rev-vdW-DF2": -1.94, "r²SCAN+rVV10": -1.87, "optB88-vdW": -1.89, "RPBE": -1.37, "range": "0.57 eV, 32% of their mean size (0.07 eV without RPBE)", "signs": "agree"}, "clean": {"rev-vdW-DF2": -1.93, "r²SCAN+rVV10": -1.9, "optB88-vdW": -1.83, "RPBE": -1.36}}, "rise_from_the_clean_face_eV": {"rev-vdW-DF2": -0.02, "r²SCAN+rVV10": 0.03, "optB88-vdW": -0.06, "RPBE": -0.01, "range": "0.09 eV, of values near zero (0.09 eV without RPBE)", "signs": "too near zero to tell"}, "in_rev-vdW-DF2": {"bonded": "C to 1 Al and 1 Rh", "bonded_on_the_clean_face": "C to 1 Al and 2 Rh", "bonds_to_the_slab_Å": {"C1–Rh(s)": [2.27], "C1–Al(s)": [2.33]}, "own_bonds_Å": {"C1–H2": 1.1, "C1–H3": 1.1, "C1–H4": 1.11}, "bader_charge_e": -0.39, "bader_charges_e": {"C1": -0.45, "H2": 0.06, "H3": 0.03, "H4": -0.01}, "work_function_eV": {"the_layer_alone": 5.28, "with_it": 5.11}, "wavenumbers_cm-1": "58 148 213 354 529 689 1167 1368 1397 2856 2962 3017", "to_the_nearest_spectators_Å": ["H4–F(l) 2.64", "H3–F(l) 3.08", "H2–F(l) 3.40"], "structure_Å": "C1 0.00 0.00 1.83; H2 0.23 0.95 2.34; H3 -0.93 -0.42 2.24; H4 0.83 -0.67 2.14; Al(s) 0.72 -1.22 -0.02; Rh(s) -0.25 1.10 -0.15; F(l) 2.26 -2.70 3.04; F(l) -2.85 -2.69 3.01; F(l) 3.57 1.23 2.93"}, "run_times": ["a search for a fragment's layers with the learned potential PET-MAD (96 atoms): 1,509 s on 16 vCPUs (AMD EPYC).", "anneals by molecular dynamics, and relaxations with a learned potential, and not DFT (76 atoms): 101 s on one shared H100.", "relaxations with a learned potential, and not DFT, 2 runs (76 to 80 atoms): 2 s each on one shared H100.", "rev-vdW-DF2 relaxation of a slab in our DFT code, 10 runs (76 to 80 atoms): 37 to 284 s each on 16 vCPUs (AMD EPYC, Intel Xeon).", "rev-vdW-DF2 single point on a slab in our DFT code, with a search for lower electronic states, 4 runs (76 to 80 atoms): 15 to 286 s each on 16 vCPUs (AMD EPYC, Intel Xeon).", "a search for a fragment's poses with the learned potential PET-MAD (68 atoms): 46 s on 16 vCPUs (AMD EPYC).", "a search for a fragment's poses among spectators with the learned potential PET-MAD (80 atoms): 206 s on 16 vCPUs (AMD EPYC).", "r²SCAN+rVV10 single point on a slab in our DFT code, with a search for lower electronic states, 2 runs (76 to 80 atoms): 115 to 214 s each on 16 vCPUs (AMD EPYC, Intel Xeon).", "optB88-vdW single point on a slab in our DFT code, with a search for lower electronic states, 2 runs (76 to 80 atoms): 49 to 58 s each on 16 vCPUs (AMD EPYC, Intel Xeon).", "RPBE single point on a slab in our DFT code, with a search for lower electronic states, 2 runs (76 to 80 atoms): 32 to 52 s each on 16 vCPUs (AMD EPYC, Intel Xeon).", "rev-vdW-DF2 force constants of an adsorbate by finite differences in our DFT code (80 atoms): 471 s on 16 vCPUs (Intel Xeon)."]}